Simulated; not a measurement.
{"formula": "LaFeWO6", "space_group": "Pc", "property": "orbital make-up of the electronic states", "method": {"name": "r²SCAN+U (U = 2.5 eV on Fe and 3 eV on W), with Löwdin's projections of the states", "program": "our DFT code", "known_error": "In our tests on eleven compounds of Cr to Ni, VASP's U, which acts on other orbitals than our DFT code's, gave the d states 1 to 9 points more of the valence edge, in one made the lowest empty state another band's, and moved the d states' centre up by up to 0.4 eV and the anion's p down by up to 0.6 in the five where those were compared, while another choice of orbitals often changes a share by 10 to 60% of itself."}, "notes": ["Our DFT code projects the states on free atoms' orbitals, made orthogonal by Löwdin's method, and our own script averages over energy, so counts and shares are approximate.", "A shell's centre is the mean energy of the middle 80% of its filled states, over all its element's atoms, and its marks are the means around their 10% and 90% points. Its count includes its share of the bonds, so a formally empty shell has one too.", "What a shell has below the lowest energy that is counted, as in the 2s bands of N, O and F, is left out, so its count can be short.", "Energies are from the valence-band top, and states are counted down to −12 eV. A shell may have gaps between its marks, so its centre is a mean and needn't be a level. Weight in a distant band can pull a mark far out, and the centre too.", "The U lowers the filled states of the shell that it acts on and raises the empty ones, so these figures depend on its size.", "The shares of the highest filled and the lowest empty state are means over any states that are degenerate with them. Those within 0.3 eV can differ, since a flatter band nearby can outweigh that state.", "The rest of the states lies in shells that aren't named, such as most elements' outer s, or in no orbital, as between the atoms. Most metals' empty p shells aren't projected on, so their neighbours' counts and shares take in part of that weight.", "The d shell of La is wide enough to take in part of the neighbours' states, so its weight in the filled states can be too high.", "The f shell of La is empty in the free atom, so its count is mixed in from other states, and its weight in the filled states depends much on the projection.", "These states are calculated without spin–orbit coupling, which would split W 5d.", "The remaining notes are on the crystal's structure and ground state.", "In our tests on oxides, the gap in r²SCAN with a U missed measured ones by 0.5 eV on average, and was about as often too wide as too narrow.", "r²SCAN+U can choose the wrong magnetic order, or give one to a crystal that really has none."], "structure": {"cell": {"a": 5.471, "b": 5.506, "c": 9.476, "beta": 125.25}, "sites": [["La", "2a", 0, 0.2226, 0], ["Fe", "2a", 0.2465, 0.2531, 0.7495], ["W", "2a", 0.7444, 0.2577, 0.25], ["O", "2a", 0.0251, 0.0243, 0.2733], ["O", "2a", 0.4365, 0.4691, 0.2135], ["O", "2a", 0.4831, 0.0071, 0.7191], ["O", "2a", 0.5638, 0.2574, 0.0038], ["O", "2a", 0.9342, 0.2438, 0.4911], ["O", "2a", 0.9882, 0.4756, 0.7796]], "relaxed_in": "r²SCAN+U (U = 2.5 eV on Fe and 3 eV on W)", "starting_structure": "a calculated one from the Alexandria database"}, "values": {"filled_shells": {"La 5d": {"electrons_per_atom": 1.1, "centre_eV": -3.01, "lower_mark_eV": -5.2, "upper_mark_eV": -1.2}, "La 4f": {"electrons_per_atom": 0.2, "centre_eV": -1.95, "lower_mark_eV": -4.3, "upper_mark_eV": -0.5}, "Fe 3d": {"electrons_per_atom": 5.6, "centre_eV": -5.57, "lower_mark_eV": -6.9, "upper_mark_eV": -1.5}, "W 5d": {"electrons_per_atom": 2.9, "centre_eV": -4.23, "lower_mark_eV": -5.9, "upper_mark_eV": -2.6}, "O 2p": {"electrons_per_atom": 4.9, "centre_eV": -2.33, "lower_mark_eV": -5.1, "upper_mark_eV": -0.4}}, "shares_within_0.3_eV_of_the_valence_band_top_percent": {"O 2p": 93, "Fe 3d": 3, "La 5d": 1, "W 5d": 1, "La 4f": 1, "the rest": 2}, "shares_within_0.3_eV_of_the_conduction_band_bottom_percent": {"Fe 3d": 69, "W 5d": 17, "O 2p": 10, "La 5d": 2, "La 4f": 1, "the rest": 1}, "shares_of_the_highest_filled_state_percent": {"O 2p": 95, "Fe 3d": 2, "La 5d": 1, "La 4f": 1, "the rest": 1}, "shares_of_the_lowest_empty_state_percent": {"Fe 3d": 65, "W 5d": 20, "O 2p": 9, "La 5d": 2, "La 4f": 2, "the rest": 2}}, "ground_state": {"method": "r²SCAN+U", "program": "our DFT code", "energy_above_hull_meV_per_atom": 116, "magnetic_order": "antiferromagnetic"}, "run_times": {"this_property": ["Our DFT code, r²SCAN+U single point with density of states (36 atoms, 45 k-points, 490-point k-mesh for the density of states, spin-polarised): 7.8 min on 16 vCPUs (AMD EPYC)."]}}